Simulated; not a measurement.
{"formula": "CaAcOs2N4", "space_group": "I4/mmm", "property": "relaxed structure and formation energy", "method": {"name": "r²SCAN", "program": "dft", "known_error": "On compounds other than oxides and halides in our tests, it missed measured formation enthalpies by 0.06 eV per atom and volumes by 1.6% on average."}, "notes": ["A learned potential took the relaxation's first steps, and DFT finished it. No distortion of lower symmetry was looked for, except any that an order of spins or orbitals brings, so the crystal may be unstable against one.", "The values with spin–orbit coupling rest on a further run, with no atom moved. All the others leave it out.", "The hull is built from a list of measured and predicted phases of these elements, in the same method. Most of those were relaxed by a learned potential and then loosely by DFT, which in a few left the potential's cell as it was.", "In our tests the cohesive energies of 22 transition metals missed by 0.4 eV per atom on average, and a compound carries its elements' errors in proportion.", "The states at the Fermi level are averaged over about 0.1 eV.", "The formation energy is relative to fcc Ca, fcc Ac, hcp Os and N₂ molecules.", "Our list of phases has no other structure of this formula, so none was compared.", "Actinium has no stable isotope, so this crystal is radioactive."], "values": {"formation_energy_eV_per_atom": -0.68, "energy_above_hull_meV_per_atom": 0, "cohesive_energy_eV_per_atom": 5.81, "band_gap_eV": 0.0, "states_at_fermi_level_per_eV_per_atom": 0.26, "unenhanced_sommerfeld_coefficient_mJ_per_K2_per_mol_of_atoms": 0.62, "density_g_per_cm3": 10.1, "volume_Å3_per_atom": 14.46, "magnetic_order": "none", "formation_energy_with_spin_orbit_eV_per_atom": -0.674, "band_gap_with_spin_orbit_eV": 0.0, "states_at_fermi_level_with_spin_orbit_per_eV_per_atom": 0.29, "dimensions_of_bonding": 3, "is_polar": false, "nearest_neighbours_Å": {"Os–N": 1.94, "Ac–N": 2.73, "Ca–N": 2.73}, "neighbours": {"Ca": "8 N at 2.73 Å [distorted CaN₈ cube]", "Ac": "8 N at 2.73 Å and 8 Os at 3.35 Å [distorted AcN₈ cube]", "Os": "4 N at 1.94 Å, 4 Ca at 3.35 Å and 4 Ac at 3.35 Å", "N": "2 Os at 1.94 Å (180° apart), 2 Ca at 2.73 Å and 2 Ac at 2.73 Å"}, "shortest_distances_of_other_pairs_Å": {"Ca–Ac": 3.84, "Os–Os": 3.84}, "lowest_mixture_of_other_formulas": [{"formula": "AcOsN2", "space_group": "P4/mmm", "share_of_atoms": 0.5, "formation_energy_eV_per_atom": -0.814, "structure_is_from": "our own calculations"}, {"formula": "Ca2OsN4", "space_group": "P2_1", "share_of_atoms": 0.438, "formation_energy_eV_per_atom": -0.619, "structure_is_by_analogy": true}, {"formula": "Os", "share_of_atoms": 0.062}], "energy_above_that_mixture_meV_per_atom": -2}, "structure": {"cell": {"a": 5.487, "c": 7.688}, "sites": [["Ca", "2a", 0, 0, 0], ["Ac", "2b", 0, 0, 0.5], ["Os", "4d", 0, 0.5, 0.25], ["N", "8f", 0.25, 0.25, 0.25]], "relaxed_in": "r²SCAN", "before_relaxation": {"source": "a calculated one from the Alexandria database", "space_group": "I4/mmm", "cell": {"a": 5.528, "c": 7.662}, "sites": [["Ca", "2a", 0, 0, 0], ["Ac", "2b", 0, 0, 0.5], ["Os", "4d", 0, 0.5, 0.25], ["N", "8f", 0.25, 0.25, 0.25]]}}, "notes_on_the_results": {"notes": ["Through its 8 N, Ca shares faces with 2 Ac, edges with 4 Ac and 8 Os, and corners with 8 Ca. Through its 8 N, Ac shares faces with 2 Ca, edges with 4 Ca and 8 Os, and corners with 8 Ac. Through its 4 N, Os shares edges with 4 Ca and 4 Ac, and corners with 4 Os (Os–N–Os 180°).", "No lower state came from starting with parallel spins."]}, "run_times": {"relaxation_and_ground_state": ["The learned potential PET-MAD, first guess at the structure, which DFT may not use (8 atoms): 8 s on 4 vCPUs (AMD EPYC).", "r²SCAN single point, 5 runs (8 atoms): from 11 s (7×7×7 k-mesh, light settings) to 33 s (7×7×7 k-mesh, spin-polarised, light settings) on 4 vCPUs (Intel Xeon), summing to 2.0 min.", "r²SCAN relaxation (8 atoms, 7×7×7 k-mesh, 7 steps): 82 s on 4 vCPUs (Intel Xeon).", "r²SCAN relaxation (8 atoms, 9×9×9 k-mesh, 4 steps): 26 s on 16 vCPUs (Intel Xeon).", "r²SCAN single point with band energies (8 atoms, 7×7×7 k-mesh, bands at 163 k-points): 39 s on 4 vCPUs (Intel Xeon).", "r²SCAN single point with density of states (8 atoms, 6×6×6 k-mesh, 12×12×12 k-mesh for the density of states): 29 s on 4 vCPUs (Intel Xeon).", "r²SCAN+SOC single point with density of states (8 atoms, 6×6×6 k-mesh, 12×12×12 k-mesh for the density of states): 25 s on 16 vCPUs (AMD EPYC).", "Together these used 32 vCPU-minutes."]}}